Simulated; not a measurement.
{"formula": "LiCoAsO4", "space_group": "Pnma", "property": "lattice thermal conductivity", "of": {"temperature_K": 600}, "method": {"name": "the phonons' Boltzmann equation with three-phonon, four-phonon and isotope scattering but none by spins, and wave-like tunnelling between branches, on forces from r²SCAN+U", "program": "The DFT code, phono3py 4.13 and FourPhonon 1.3, with our own scripts for the force constants", "known_error": "In our tests near 300 K, some in PBEsol, crystals that were too anharmonic for this method or had imaginary modes came out at 0.3 to 4 times the measured value."}, "notes": ["The crystal is taken as perfectly ordered, and any mixing of its elements on one kind of site, as in a solid solution, would usually lower the conductivity, and greatly if their masses differ widely.", "The forces are those of the antiferromagnetic state that was calculated, at 0 K. Heat that the spins carry is left out, and so is their scattering of phonons. That scattering would lower the lattice's part, above all where the spins are disordered. In our test at 300 K, MnF₂, MnO and MnTe, and NiO and Fe₂O₃ with a U, came out at 0.7 to 1.4 times their measured conductivities, but Cr₂O₃ at 3.4 times.", "An element's sites are numbered in the order in which the structure lists them.", "Wavevectors q are in the reciprocal axes of the conventional cell.", "The remaining notes are on the crystal's structure and ground state.", "In our tests on oxides, the gap in r²SCAN with a U missed measured ones by 0.5 eV on average, and was about as often too wide as too narrow.", "r²SCAN+U can choose the wrong magnetic order, or give one to a crystal that really has none."], "caution": "Some of these results are doubtful; see the notes after them.", "values": {"conductivity_W_per_m_K": null}, "structure": {"cell": {"a": 10.439, "b": 5.99, "c": 4.89}, "sites": [["Li", "4a", 0, 0, 0], ["Co", "4c", 0.2224, 0.25, 0.4888], ["As", "4c", 0.4053, 0.25, 0.932], ["O", "4c", 0.0534, 0.25, 0.71], ["O", "4c", 0.4044, 0.25, 0.2741], ["O", "8d", 0.1701, 0.5312, 0.2752]], "relaxed_in": "r²SCAN+U (U = 2.3 eV on Co)", "starting_structure": "a calculated one from the Materials Project"}, "ground_state": {"method": "r²SCAN+U", "program": "dft", "energy_above_hull_meV_per_atom": 6, "magnetic_order": "antiferromagnetic"}, "notes_on_the_results": {"notes": ["Those differ slightly, which adds to the error of any difference between the runs, and can by itself fail a check.", "The conductivity isn't settled, since at 600 K the calculated widths of its phonons are on average 16.6% of their frequencies, counting none as over 100%, and we trust this perturbation theory only up to 8%. Without four-phonon scattering, whose calculated rates are unsure once they are so high, the mean width would be 9.2%. The fitted force constants give no imaginary phonon.", "The solution itself came to 1.44 W/(m K), as a mean over directions. That and the figures below may be far off, and count as no values. In our tests, crystals that were too anharmonic mostly came out at 0.4 to 0.9 times their measured conductivities, but CuI at 4 times. The force constants were fitted to the forces in 50 randomly displaced supercells, with Born charges found by perturbation theory with PBEsol+U, on the crystal as relaxed in that, with a U of 3.32 eV on Co.", "By direction, the solution came to 1.18 W/(m K) along a, 1.66 along b and 1.49 along c.", "The heat capacity is 3.47 MJ/(m³ K). In displacements as large as classical thermal motion's, the cubic forces are 23% of the harmonic ones. The strongest bonds set that figure, which says little of a loosely held atom. Over all the modes, most of which carry little heat, the phonons' widths are on average 16.6% of their frequencies, and would be 9.2% without four-phonon scattering. Four-phonon collisions make 24% of the scattering of those that carry the heat.", "Half of the heat is carried by phonons below 59 cm⁻¹, and nine tenths below 213, in a spectrum that reaches 895 and whose widest gap runs from 548 to 747. Half is carried by free paths of over 5.4 nm, in modes that hold 0.59% of the heat capacity. Half is carried by phonons that are faster than 2.9 km/s, and half by those that live longer than 1.6 ps. These medians follow whichever modes still carry the heat, so more scattering can raise them.", "By frequency, in steps of 100 cm⁻¹ from zero, the shares of the heat are 78, 12, 2, 2, 1 and 1%, with 4% above 600. By branch, counted from the lowest at each wavevector, the first 6 carry 22, 35, 16, 6, 3 and 1%, and the other 78 together 18%.", "These are the 8 modes with the largest shares of the heat on this mesh of 189 wavevectors, each with its number of equivalent wavevectors, its frequency, speed and lifetime, and their joint share: branch 2 at q = (0, 1/7, 1/9), ×4, 43 cm⁻¹, 3.8 km/s, 11 ps, 8.1%; branch 3 at q = (0, 0, 1/9), ×2, 49 cm⁻¹, 6.3 km/s, 3.8 ps, 4.2%; branch 3 at q = (0, 1/7, 0), ×2, 47 cm⁻¹, 5.8 km/s, 3.9 ps, 3.9%; branch 2 at q = (1/3, 1/7, 1/9), ×8, 54 cm⁻¹, 3.4 km/s, 2.6 ps, 3.4%; branch 2 at q = (1/3, 0, 1/9), ×4, 44 cm⁻¹, 3.3 km/s, 4.5 ps, 3.4%; branch 1 at q = (1/3, 1/7, 1/9), ×8, 47 cm⁻¹, 3.0 km/s, 3.0 ps, 3.1%; branch 3 at q = (0, 1/7, 1/9), ×4, 60 cm⁻¹, 5.1 km/s, 1.4 ps, 2.0%; branch 2 at q = (0, 1/7, 0), ×2, 23 cm⁻¹, 3.1 km/s, 7.0 ps, 2.0%. The modes nearest Γ also stand for the longer waves that the mesh misses, so their shares, and those of the lowest frequencies, depend on the mesh. The four-phonon rates are sampled at random, so the lifetime and share of a mode that is scattered mostly that way can be far off.", "It would be 23% higher without four-phonon scattering, the same with one isotope of each element, and the same by relaxation times. Tunnelling between modes gives 47% of it, or 0.67 W/(m K), which is left out of the shares of the heat above. Our own correction for the longest sound waves, which phono3py's mesh samples poorly, gives 8% of the conductivity. In grains of 100 nm, whose walls scatter every phonon, it is 1.37 W/(m K), or 95% as much. That includes 0.67 W/(m K) of tunnelling, which was calculated again with the walls' scattering added to the modes' widths. Of the heat in those grains, tunnelling aside, half is carried below 62 cm⁻¹ and nine tenths below 271, and the lowest three branches carry 70%. With tunnelling, the conductivity within such a grain is 1.15 W/(m K) along a, 1.57 along b and 1.39 along c. Tunnelling isn't calculated again for the mean values without four-phonon scattering and with one isotope of each element, but is held at 0.67 W/(m K).", "By the fitted force constants, the lowest optical mode at Γ is 77 cm⁻¹, moving the atoms mostly along b, with 43% of its kinetic energy on As, 28% on O (17% on O3), 19% on Co and 10% on Li; and the lowest mode of the waves that double the cell, at q = (1/2, 0, 0), is 48 cm⁻¹, moving the atoms mostly along b, with 37% of its kinetic energy on As, 31% on O (17% on O3) and 28% on Co. A mode can be low because its atoms are heavy, so these shares needn't show which atom is held most loosely.", "At 600 K its phonons are strongly damped. Heat then also shifts their frequencies, which is left out, and can change the value by a third or more.", "A separate calculation of its harmonic spectrum, by frozen waves, found no imaginary mode at its own wavevectors."]}, "run_times": {"this_property": ["Drawing of randomly displaced supercells: 2 s on 4 vCPUs (AMD EPYC).", "r²SCAN+U single point, with its SCF unconverged, 19 runs (spin-polarised): from 7.2 min (84 atoms, 2×2×2 k-mesh) to 35 min (140 atoms, 6 k-points) on 16 vCPUs (AMD EPYC), summing to 5.1 h.", "r²SCAN+U single point, 19 runs (spin-polarised): from 20 min (84 atoms, 2×2×2 k-mesh) to 57 min (140 atoms, 6 k-points) on 32 vCPUs, summing to 11 h.", "r²SCAN+U single point, 4 runs (112 atoms, spin-polarised): from 22 min (3 k-points) to 32 min (2 k-points) on 16 vCPUs (AMD EPYC), summing to 1.8 h.", "r²SCAN+U single point, 31 runs (spin-polarised): from 85 s (140 atoms, 2 k-points) to 9.1 min (112 atoms, 2×2×2 k-mesh) on 16 vCPUs, summing to 2.1 h.", "PBEsol+U single point, 2 runs (28 atoms, 36 k-points, spin-polarised): 31 to 44 s each on 4 vCPUs (AMD EPYC).", "PBEsol+U single point (28 atoms, 140 k-points, spin-polarised): 27 s on 16 vCPUs (AMD EPYC).", "PBEsol+U search for the lowest filling of the orbitals (28 atoms, 8 k-points, spin-polarised, light settings): 97 s on 4 vCPUs (AMD EPYC).", "PBEsol+U relaxation (28 atoms, 36 k-points, spin-polarised, 6 steps): 23 s on 16 vCPUs (AMD EPYC).", "PBEsol+U single point with band energies, 2 runs (28 atoms, 140 k-points, spin-polarised): 26 s (bands at 4 k-points) and 51 s (bands at 72 k-points) on 16 vCPUs (AMD EPYC).", "PBEsol+U DFPT permittivity and Born charges with their ground state (28 atoms, 48 k-points, 192-point k-mesh for the field's response in a reduced basis, spin-polarised): 7.2 min on 16 vCPUs (AMD EPYC).", "phono3py and FourPhonon, phonon Boltzmann transport with three-phonon scattering and randomly sampled four-phonon processes, after a fit of force constants to given forces (28 atoms, 189 three-phonon q-points): 7.6 min on 16 vCPUs (AMD EPYC).", "Together these used 513 vCPU-hours."]}}